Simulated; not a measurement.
{"material": "amorphous Al₀.₆Ga₀.₄O₁.₂₉N₀.₁₄ on 4H-SiC", "family": "amorphous insulators on GaN and silicon carbide", "design": {"channel": "4H-SiC", "host": "Al", "guest": "Ga", "share": 0.4, "nitrogen": 0.1}, "what": "one periodic stack of amorphous Al₀.₆Ga₀.₄O₁.₂₉N₀.₁₄ and 4H-SiC(0001), with two interfaces", "formula": "Al29Ga19C120H24N8O72Si120", "method": "Quenched from the melt with the learned potential PET-MAD, and partly relaxed in r²SCAN with the channel's inner planes held. The barriers use this stack's line-up, HSE06 edges for the channel, and dielectric-dependent PBE0 edges for the vibrating glass. The channel is two mirrored halves, whose backs are capped with hydrogen and face each other across a gap.", "check_against_measurements": {"summary": "Barriers for holes were compared with 18 photoemission values from three groups, mostly of simple oxides on GaN. A change of insulator within one group's values was 0.63 eV off, against 1.03 eV for predicting no change, but among the metal oxides alone it was hardly better than predicting no change. Barriers for electrons failed the same check (1.6 eV off, no better than no change), and oxynitrides, the interface's own dipole and the other properties are unchecked.", "properties": {"barrier for holes": {"bar": "missed, with an error in a change of 0.63 eV, where 0.5 was allowed and predicting no change gives 1.03", "least_change_taken_as_resolved": "0.65 eV"}}, "failed": {"barrier for electrons": "an error in a change of 1.63 eV, against a bar of 0.50 and 1.60 for predicting no change"}}, "known_limit": "Against 12 measured cases on GaN and SiC, ten of this method's conduction edges were within about 0.8 eV, as often high as low. MgO's was about 3 eV too low, and that of an oxide of Al and Ti 1.5 eV too high. So a change in the barrier for electrons between insulators was no better than predicting none.", "caveats": ["By our own rule, a cell is partly crystallised if its cations' strongest Bragg peak is over half a perfect crystal's. Glassy ones have 0.15 to 0.4 of it, and some lie between.", "The hybrid's gaps of these glasses can miss those of real films by about 2 eV either way. Silica's is 9.9 eV against a measured 8.9 (Afanas'ev and Stesmans, 2000), and MgO's barriers on GaN are 2.3 eV for holes and 0.1 for electrons, against a measured 1.2 and 2.8 (Supardan and colleagues, 2019)."], "against_photoemission": "This very pair wasn't compared. In the check's Al₂O₃ on 4H-SiC, the insulator's conduction edge over the channel's valence edge is 0.82 eV below one group's measured value, and the barrier for holes is 0.71 eV above one group's measured value. Nitrogen moves the valence edge, and this design may miss by another amount.", "quench_ps": 13.8, "partly_crystallised": false, "strongest_bragg_peak_of_the_cations": 0.175, "barriers_ev": {"electrons": 0.62, "holes": 1.809}, "r2scan_gap_at_one_k_point_ev": 2.265, "largest_force_left_ev_angstrom": 0.069, "structure_from_learned_potential": {"lattice_angstrom": [[9.228, 5.328, 0.0], [-9.228, 5.328, 0.0], [0.0, 0.0, 44.984]], "sites_fractional": [["Si", 0.0028, 0.5034, 0.6094], ["Si", 0.1665, 0.8348, 0.6102], ["Si", 0.0036, 0.0039, 0.6094], ["Si", 0.1727, 0.3414, 0.6089], ["Si", 0.3368, 0.6742, 0.6088], ["Si", 0.3375, 0.1685, 0.6111], ["Si", 0.5029, 0.5056, 0.6077], ["Si", 0.6704, 0.8423, 0.6092], ["Si", 0.5026, 0.0007, 0.6089], ["Si", 0.6677, 0.3372, 0.6099], ["Si", 0.8336, 0.6708, 0.6105], ["Si", 0.8435, 0.1754, 0.6105], ["C", 0.168, 0.6704, 0.5955], ["C", 0.3351, 0.0015, 0.5961], ["C", 0.1717, 0.1712, 0.5966], ["C", 0.3375, 0.5066, 0.5945], ["C", 0.5026, 0.8378, 0.5944], ["C", 0.5017, 0.3362, 0.5956], ["C", 0.669, 0.6726, 0.5953], ["C", 0.8388, 0.0072, 0.5957], ["C", 0.6712, 0.1707, 0.597], ["C", 0.8339, 0.5024, 0.5963], ["C", 0.0014, 0.8361, 0.5959], ["C", 0.0046, 0.3385, 0.595], ["Si", 0.1668, 0.6673, 0.5534], ["Si", 0.3332, 0.9999, 0.5536], ["Si", 0.1678, 0.1674, 0.5538], ["Si", 0.334, 0.5013, 0.5529], ["Si", 0.5002, 0.834, 0.5529], ["Si", 0.5001, 0.3336, 0.5534], ["Si", 0.6672, 0.6679, 0.5533], ["Si", 0.8344, 0.0015, 0.5535], ["Si", 0.6678, 0.1676, 0.5538], ["Si", 0.8332, 0.5004, 0.5537], ["Si", 0.0001, 0.8336, 0.5536], ["Si", 0.0005, 0.334, 0.5532], ["C", 0.1667, 0.5, 0.5394], ["C", 0.3333, 0.8333, 0.5394], ["C", 0.1667, 1.0, 0.5394], ["C", 0.3333, 0.3333, 0.5394], ["C", 0.5, 0.6667, 0.5394], ["C", 0.5, 0.1667, 0.5394], ["C", 0.6667, 0.5, 0.5394], ["C", 0.8333, 0.8333, 0.5394], ["C", 0.6667, 1.0, 0.5394], ["C", 0.8333, 0.3333, 0.5394], ["C", 0.0, 0.6667, 0.5394], ["C", 0.0, 0.1667, 0.5394], ["Si", 0.1667, 0.5, 0.4973], ["Si", 0.3333, 0.8333, 0.4973], ["Si", 0.1667, 1.0, 0.4973], ["Si", 0.3333, 0.3333, 0.4973], ["Si", 0.5, 0.6667, 0.4973], ["Si", 0.5, 0.1667, 0.4973], ["Si", 0.6667, 0.5, 0.4973], ["Si", 0.8333, 0.8333, 0.4973], ["Si", 0.6667, 1.0, 0.4973], ["Si", 0.8333, 0.3333, 0.4973], ["Si", 0.0, 0.6667, 0.4973], ["Si", 0.0, 0.1667, 0.4973], ["C", 0.1667, 0.6667, 0.4832], ["C", 0.3333, 0.0, 0.4832], ["C", 0.1667, 0.1667, 0.4832], ["C", 0.3333, 0.5, 0.4832], ["C", 0.5, 0.8333, 0.4832], ["C", 0.5, 0.3333, 0.4832], ["C", 0.6667, 0.6667, 0.4832], ["C", 0.8333, 0.0, 0.4832], ["C", 0.6667, 0.1667, 0.4832], ["C", 0.8333, 0.5, 0.4832], ["C", 0.0, 0.8333, 0.4832], ["C", 0.0, 0.3333, 0.4832], ["Si", 0.1667, 0.6667, 0.4413], ["Si", 0.3333, 0.0, 0.4413], ["Si", 0.1667, 0.1667, 0.4413], ["Si", 0.3333, 0.5, 0.4413], ["Si", 0.5, 0.8333, 0.4413], ["Si", 0.5, 0.3333, 0.4413], ["Si", 0.6667, 0.6667, 0.4413], ["Si", 0.8333, 0.0, 0.4413], ["Si", 0.6667, 0.1667, 0.4413], ["Si", 0.8333, 0.5, 0.4413], ["Si", 0.0, 0.8333, 0.4413], ["Si", 0.0, 0.3333, 0.4413], ["C", 1.0, 0.5, 0.4274], ["C", 0.1667, 0.8333, 0.4274], ["C", 0.0, 0.0, 0.4274], ["C", 0.1667, 0.3333, 0.4274], ["C", 0.3333, 0.6667, 0.4274], ["C", 0.3333, 0.1667, 0.4274], ["C", 0.5, 0.5, 0.4274], ["C", 0.6667, 0.8333, 0.4274], ["C", 0.5, 1.0, 0.4274], ["C", 0.6667, 0.3333, 0.4274], ["C", 0.8333, 0.6667, 0.4274], ["C", 0.8333, 0.1667, 0.4274], ["Si", 1.0, 0.5, 0.3853], ["Si", 0.1667, 0.8333, 0.3853], ["Si", 0.0, 0.0, 0.3853], ["Si", 0.1667, 0.3333, 0.3853], ["Si", 0.3333, 0.6667, 0.3853], ["Si", 0.3333, 0.1667, 0.3853], ["Si", 0.5, 0.5, 0.3853], ["Si", 0.6667, 0.8333, 0.3853], ["Si", 0.5, 1.0, 0.3853], ["Si", 0.6667, 0.3333, 0.3853], ["Si", 0.8333, 0.6667, 0.3853], ["Si", 0.8333, 0.1667, 0.3853], ["C", 0.1667, 0.6667, 0.3713], ["C", 0.3333, 0.0, 0.3713], ["C", 0.1667, 0.1667, 0.3713], ["C", 0.3333, 0.5, 0.3713], ["C", 0.5, 0.8333, 0.3713], ["C", 0.5, 0.3333, 0.3713], ["C", 0.6667, 0.6667, 0.3713], ["C", 0.8333, 0.0, 0.3713], ["C", 0.6667, 0.1667, 0.3713], ["C", 0.8333, 0.5, 0.3713], ["C", 0.0, 0.8333, 0.3713], ["C", 0.0, 0.3333, 0.3713], ["H", 0.1667, 0.6667, 0.3475], ["H", 0.3333, 0.0, 0.3475], ["H", 0.1667, 0.1667, 0.3475], ["H", 0.3333, 0.5, 0.3475], ["H", 0.5, 0.8333, 0.3475], ["H", 0.5, 0.3333, 0.3475], ["H", 0.6667, 0.6667, 0.3475], ["H", 0.8333, 0.0, 0.3475], ["H", 0.6667, 0.1667, 0.3475], ["H", 0.8333, 0.5, 0.3475], ["H", 0.0, 0.8333, 0.3475], ["H", 0.0, 0.3333, 0.3475], ["Si", 0.0007, 0.5022, 0.0002], ["Si", 0.1664, 0.8352, 0.0001], ["Si", 0.9986, 0.0005, 0.0005], ["Si", 0.1653, 0.3325, 0.998], ["Si", 0.327, 0.666, 0.0012], ["Si", 0.3341, 0.1696, 0.9997], ["Si", 0.5009, 0.502, 0.0002], ["Si", 0.6652, 0.8324, 0.0021], ["Si", 0.4985, 0.9977, 0.0015], ["Si", 0.6688, 0.3307, 0.9986], ["Si", 0.834, 0.6659, 0.9991], ["Si", 0.828, 0.1602, 0.0006], ["C", 0.1636, 0.6679, 0.0148], ["C", 0.3331, 0.002, 0.0137], ["C", 0.1672, 0.1689, 0.0131], ["C", 0.3296, 0.4986, 0.0132], ["C", 0.4969, 0.8305, 0.0147], ["C", 0.5021, 0.3338, 0.0131], ["C", 0.6679, 0.6671, 0.0141], ["C", 0.8323, 0.9987, 0.0152], ["C", 0.6651, 0.1643, 0.0143], ["C", 0.8329, 0.4986, 0.0134], ["C", 0.0001, 0.8342, 0.0136], ["C", 0.9981, 0.3314, 0.0123], ["Si", 0.1658, 0.6669, 0.0564], ["Si", 0.3332, 0.0006, 0.056], ["Si", 0.167, 0.1676, 0.0557], ["Si", 0.3322, 0.4992, 0.0557], ["Si", 0.4995, 0.8328, 0.0565], ["Si", 0.5006, 0.3333, 0.0555], ["Si", 0.6672, 0.6666, 0.056], ["Si", 0.8333, 0.9998, 0.0566], ["Si", 0.6664, 0.1665, 0.0562], ["Si", 0.8331, 0.4997, 0.0556], ["Si", 0.9998, 0.8331, 0.0558], ["Si", 0.9999, 0.333, 0.0555], ["C", 0.1667, 0.5, 0.0698], ["C", 0.3333, 0.8333, 0.0698], ["C", 0.1667, 1.0, 0.0698], ["C", 0.3333, 0.3333, 0.0698], ["C", 0.5, 0.6667, 0.0698], ["C", 0.5, 0.1667, 0.0698], ["C", 0.6667, 0.5, 0.0698], ["C", 0.8333, 0.8333, 0.0698], ["C", 0.6667, 1.0, 0.0698], ["C", 0.8333, 0.3333, 0.0698], ["C", 0.0, 0.6667, 0.0698], ["C", 0.0, 0.1667, 0.0698], ["Si", 0.1667, 0.5, 0.1119], ["Si", 0.3333, 0.8333, 0.1119], ["Si", 0.1667, 1.0, 0.1119], ["Si", 0.3333, 0.3333, 0.1119], ["Si", 0.5, 0.6667, 0.1119], ["Si", 0.5, 0.1667, 0.1119], ["Si", 0.6667, 0.5, 0.1119], ["Si", 0.8333, 0.8333, 0.1119], ["Si", 0.6667, 1.0, 0.1119], ["Si", 0.8333, 0.3333, 0.1119], ["Si", 0.0, 0.6667, 0.1119], ["Si", 0.0, 0.1667, 0.1119], ["C", 0.1667, 0.6667, 0.126], ["C", 0.3333, 0.0, 0.126], ["C", 0.1667, 0.1667, 0.126], ["C", 0.3333, 0.5, 0.126], ["C", 0.5, 0.8333, 0.126], ["C", 0.5, 0.3333, 0.126], ["C", 0.6667, 0.6667, 0.126], ["C", 0.8333, 0.0, 0.126], ["C", 0.6667, 0.1667, 0.126], ["C", 0.8333, 0.5, 0.126], ["C", 0.0, 0.8333, 0.126], ["C", 0.0, 0.3333, 0.126], ["Si", 0.1667, 0.6667, 0.1679], ["Si", 0.3333, 0.0, 0.1679], ["Si", 0.1667, 0.1667, 0.1679], ["Si", 0.3333, 0.5, 0.1679], ["Si", 0.5, 0.8333, 0.1679], ["Si", 0.5, 0.3333, 0.1679], ["Si", 0.6667, 0.6667, 0.1679], ["Si", 0.8333, 0.0, 0.1679], ["Si", 0.6667, 0.1667, 0.1679], ["Si", 0.8333, 0.5, 0.1679], ["Si", 0.0, 0.8333, 0.1679], ["Si", 0.0, 0.3333, 0.1679], ["C", 1.0, 0.5, 0.1818], ["C", 0.1667, 0.8333, 0.1818], ["C", 0.0, 0.0, 0.1818], ["C", 0.1667, 0.3333, 0.1818], ["C", 0.3333, 0.6667, 0.1818], ["C", 0.3333, 0.1667, 0.1818], ["C", 0.5, 0.5, 0.1818], ["C", 0.6667, 0.8333, 0.1818], ["C", 0.5, 1.0, 0.1818], ["C", 0.6667, 0.3333, 0.1818], ["C", 0.8333, 0.6667, 0.1818], ["C", 0.8333, 0.1667, 0.1818], ["Si", 1.0, 0.5, 0.2239], ["Si", 0.1667, 0.8333, 0.2239], ["Si", 0.0, 0.0, 0.2239], ["Si", 0.1667, 0.3333, 0.2239], ["Si", 0.3333, 0.6667, 0.2239], ["Si", 0.3333, 0.1667, 0.2239], ["Si", 0.5, 0.5, 0.2239], ["Si", 0.6667, 0.8333, 0.2239], ["Si", 0.5, 1.0, 0.2239], ["Si", 0.6667, 0.3333, 0.2239], ["Si", 0.8333, 0.6667, 0.2239], ["Si", 0.8333, 0.1667, 0.2239], ["C", 0.1667, 0.6667, 0.2379], ["C", 0.3333, 0.0, 0.2379], ["C", 0.1667, 0.1667, 0.2379], ["C", 0.3333, 0.5, 0.2379], ["C", 0.5, 0.8333, 0.2379], ["C", 0.5, 0.3333, 0.2379], ["C", 0.6667, 0.6667, 0.2379], ["C", 0.8333, 0.0, 0.2379], ["C", 0.6667, 0.1667, 0.2379], ["C", 0.8333, 0.5, 0.2379], ["C", 0.0, 0.8333, 0.2379], ["C", 0.0, 0.3333, 0.2379], ["H", 0.1667, 0.6667, 0.2617], ["H", 0.3333, 0.0, 0.2617], ["H", 0.1667, 0.1667, 0.2617], ["H", 0.3333, 0.5, 0.2617], ["H", 0.5, 0.8333, 0.2617], ["H", 0.5, 0.3333, 0.2617], ["H", 0.6667, 0.6667, 0.2617], ["H", 0.8333, 0.0, 0.2617], ["H", 0.6667, 0.1667, 0.2617], ["H", 0.8333, 0.5, 0.2617], ["H", 0.0, 0.8333, 0.2617], ["H", 0.0, 0.3333, 0.2617], ["Al", 0.2356, 0.2251, 0.9317], ["O", 0.5029, 0.2964, 0.753], ["O", 0.0034, 0.9999, 0.6461], ["Al", 0.4472, 0.4009, 0.8736], ["O", 0.2338, 0.0683, 0.8148], ["O", 0.673, 0.6084, 0.783], ["N", 0.9811, 0.585, 0.7576], ["O", 0.506, 0.0015, 0.6468], ["O", 0.8867, 0.1563, 0.8563], ["Ga", 0.1837, 0.6935, 0.6719], ["O", 0.8142, 0.1369, 0.9638], ["O", 0.9179, 0.9248, 0.6971], ["Ga", 0.7533, 0.8965, 0.7155], ["Al", 0.6206, 0.2703, 0.7769], ["Ga", 0.4546, 0.9738, 0.8838], ["Al", 0.9622, 0.975, 0.7735], ["O", 0.2279, 0.0583, 0.9142], ["N", 0.8234, 0.6692, 0.6482], ["O", 0.5026, 0.1616, 0.805], ["Al", 0.0514, 0.5782, 0.882], ["Al", 0.4942, 0.5666, 0.7861], ["Ga", 0.9268, 0.0824, 0.6735], ["Ga", 0.4024, 0.2776, 0.8191], ["N", 0.506, 0.6992, 0.9159], ["O", 0.9597, 0.2404, 0.7912], ["O", 0.6788, 0.3179, 0.9628], ["Ga", 0.6656, 0.5181, 0.6661], ["O", 0.5356, 0.1186, 0.9137], ["O", 0.1537, 0.8261, 0.6471], ["O", 0.8403, 0.6626, 0.9636], ["O", 0.5724, 0.3919, 0.8474], ["O", 0.685, 0.1673, 0.7543], ["O", 0.0086, 0.5014, 0.6457], ["Al", 0.1624, 0.3175, 0.7834], ["O", 0.3455, 0.9958, 0.8557], ["O", 0.1897, 0.3654, 0.6449], ["O", 0.5075, 0.8719, 0.7452], ["Ga", 0.7071, 0.2028, 0.9366], ["O", 0.8918, 0.4723, 0.8641], ["Al", 0.6607, 0.9926, 0.7671], ["O", 0.6747, 0.5534, 0.9098], ["N", 0.3526, 0.3777, 0.7934], ["O", 0.5344, 0.1276, 0.7004], ["O", 0.4934, 0.9868, 0.9644], ["O", 0.057, 0.1604, 0.9104], ["O", 0.3402, 0.5236, 0.6986], ["O", 0.5852, 0.7719, 0.6966], ["Al", 0.8277, 0.9732, 0.9456], ["O", 0.7673, 0.4188, 0.7966], ["Ga", 0.1435, 0.8058, 0.7665], ["Al", 0.5143, 0.8415, 0.6661], ["O", 0.4712, 0.5829, 0.7467], ["Al", 0.2196, 0.0583, 0.8536], ["N", 0.2705, 0.9813, 0.7451], ["Ga", 0.351, 0.0189, 0.9391], ["O", 0.364, 0.8064, 0.6972], ["O", 0.1509, 0.5437, 0.9133], ["O", 0.8784, 0.6738, 0.8242], ["Ga", 0.9721, 0.8153, 0.671], ["O", 0.1585, 0.3282, 0.9594], ["O", 0.6245, 0.4858, 0.704], ["N", 0.3457, 0.6825, 0.6475], ["Ga", 0.5939, 0.837, 0.8311], ["Ga", 0.6627, 0.8312, 0.8903], ["O", 0.4993, 0.5073, 0.965], ["O", 0.4329, 0.5473, 0.8632], ["Al", 0.1597, 0.6939, 0.9379], ["O", 0.9873, 0.009, 0.9647], ["Ga", 0.4768, 0.8122, 0.9437], ["Al", 0.8435, 0.6246, 0.7835], ["Ga", 0.3726, 0.657, 0.8811], ["Al", 0.1896, 0.3675, 0.7159], ["Al", 0.9063, 0.1682, 0.8933], ["N", 0.2576, 0.8127, 0.7993], ["O", 0.3143, 0.6773, 0.9648], ["O", 0.383, 0.3708, 0.9128], ["O", 0.1509, 0.4803, 0.8044], ["O", 0.1787, 0.839, 0.9633], ["O", 0.0261, 0.5144, 0.9634], ["Ga", 0.7673, 0.4761, 0.8379], ["Al", 0.8961, 0.8379, 0.8367], ["O", 0.873, 0.1978, 0.6474], ["O", 0.3568, 0.1623, 0.6471], ["O", 0.4971, 0.5059, 0.6453], ["O", 0.6635, 0.8468, 0.9652], ["O", 0.1231, 0.1375, 0.7657], ["Ga", 0.0121, 0.4414, 0.7759], ["Al", 0.2926, 0.1637, 0.7501], ["O", 0.2147, 0.648, 0.8601], ["O", 0.9705, 0.8155, 0.7718], ["O", 0.3054, 0.2921, 0.7226], ["O", 0.7351, 0.8118, 0.8538], ["Al", 0.4899, 0.4328, 0.7303], ["O", 0.8937, 0.2965, 0.9172], ["Al", 0.8705, 0.1154, 0.8194], ["O", 0.325, 0.1647, 0.9626], ["Al", 0.8436, 0.6642, 0.925], ["O", 0.4618, 0.6936, 0.8074], ["O", 0.7954, 0.9479, 0.7552], ["O", 0.3031, 0.2417, 0.8589], ["Al", 0.3481, 0.9919, 0.8137], ["O", 0.3309, 0.8465, 0.9186], ["O", 0.8436, 0.3663, 0.7021], ["Al", 0.5033, 0.1572, 0.6631], ["Ga", 0.2642, 0.6624, 0.8172], ["Ga", 0.4034, 0.9571, 0.7247], ["O", 0.7596, 0.0635, 0.6999], ["O", 0.107, 0.5266, 0.6974], ["Al", 0.0555, 0.3988, 0.9387], ["O", 0.9218, 0.9795, 0.812], ["O", 0.0412, 0.2578, 0.6929], ["O", 0.1361, 0.4006, 0.7503], ["O", 0.6826, 0.0031, 0.8066], ["Al", 0.4385, 0.6941, 0.7216], ["Al", 0.5231, 0.5389, 0.9277], ["Al", 0.9724, 0.5516, 0.7166], ["O", 0.0311, 0.7152, 0.6965], ["Al", 0.7151, 0.1912, 0.7141], ["O", 0.0398, 0.9308, 0.8639], ["Al", 0.9794, 0.3687, 0.6738], ["Al", 0.3439, 0.5153, 0.6601], ["N", 0.5212, 0.8602, 0.8674], ["Ga", 0.037, 0.9712, 0.9035], ["O", 0.6485, 0.33, 0.6477], ["O", 0.0134, 0.6802, 0.9121], ["O", 0.8598, 0.8435, 0.9185], ["O", 0.6666, 0.8679, 0.6445], ["O", 0.7607, 0.0121, 0.9118]]}, "structure_after_r2scan": {"lattice_angstrom": [[9.228, 5.328, 0.0], [-9.228, 5.328, 0.0], [0.0, 0.0, 44.984]], "sites_fractional": [["Si", 0.0008, 0.5005, 0.6092], ["Si", 0.1645, 0.8324, 0.6101], ["Si", 0.0018, 0.0013, 0.6093], ["Si", 0.1703, 0.3387, 0.6086], ["Si", 0.3348, 0.6713, 0.6087], ["Si", 0.336, 0.1662, 0.6109], ["Si", 0.5008, 0.5027, 0.6075], ["Si", 0.6683, 0.8399, 0.6093], ["Si", 0.5007, 0.9984, 0.6087], ["Si", 0.6659, 0.3345, 0.6097], ["Si", 0.8315, 0.6681, 0.6104], ["Si", 0.8416, 0.1723, 0.6103], ["C", 0.1663, 0.6679, 0.5954], ["C", 0.3333, 0.9992, 0.5959], ["C", 0.1699, 0.169, 0.5966], ["C", 0.3358, 0.504, 0.5944], ["C", 0.5008, 0.8355, 0.5943], ["C", 0.5005, 0.3344, 0.5954], ["C", 0.6671, 0.6704, 0.5953], ["C", 0.837, 0.0044, 0.5956], ["C", 0.6695, 0.1683, 0.597], ["C", 0.8327, 0.5002, 0.5961], ["C", 1.0, 0.8341, 0.5958], ["C", 0.0026, 0.3359, 0.5947], ["Si", 0.1666, 0.667, 0.5535], ["Si", 0.3329, 0.9994, 0.5537], ["Si", 0.1675, 0.167, 0.5539], ["Si", 0.3338, 0.5009, 0.5529], ["Si", 0.4998, 0.8335, 0.5529], ["Si", 0.4999, 0.3333, 0.5534], ["Si", 0.6668, 0.6675, 0.5534], ["Si", 0.8341, 0.001, 0.5535], ["Si", 0.6676, 0.1671, 0.5538], ["Si", 0.8328, 0.4998, 0.5537], ["Si", 0.9998, 0.8331, 0.5537], ["Si", 0.0002, 0.3335, 0.5532], ["C", 0.1667, 0.5, 0.5394], ["C", 0.3333, 0.8333, 0.5394], ["C", 0.1667, 1.0, 0.5394], ["C", 0.3333, 0.3333, 0.5394], ["C", 0.5, 0.6667, 0.5394], ["C", 0.5, 0.1667, 0.5394], ["C", 0.6667, 0.5, 0.5394], ["C", 0.8333, 0.8333, 0.5394], ["C", 0.6667, 1.0, 0.5394], ["C", 0.8333, 0.3333, 0.5394], ["C", 0.0, 0.6667, 0.5394], ["C", 0.0, 0.1667, 0.5394], ["Si", 0.1667, 0.5, 0.4973], ["Si", 0.3333, 0.8333, 0.4973], ["Si", 0.1667, 1.0, 0.4973], ["Si", 0.3333, 0.3333, 0.4973], ["Si", 0.5, 0.6667, 0.4973], ["Si", 0.5, 0.1667, 0.4973], ["Si", 0.6667, 0.5, 0.4973], ["Si", 0.8333, 0.8333, 0.4973], ["Si", 0.6667, 1.0, 0.4973], ["Si", 0.8333, 0.3333, 0.4973], ["Si", 0.0, 0.6667, 0.4973], ["Si", 0.0, 0.1667, 0.4973], ["C", 0.1667, 0.6667, 0.4832], ["C", 0.3333, 0.0, 0.4832], ["C", 0.1667, 0.1667, 0.4832], ["C", 0.3333, 0.5, 0.4832], ["C", 0.5, 0.8333, 0.4832], ["C", 0.5, 0.3333, 0.4832], ["C", 0.6667, 0.6667, 0.4832], ["C", 0.8333, 0.0, 0.4832], ["C", 0.6667, 0.1667, 0.4832], ["C", 0.8333, 0.5, 0.4832], ["C", 0.0, 0.8333, 0.4832], ["C", 0.0, 0.3333, 0.4832], ["Si", 0.1667, 0.6667, 0.4413], ["Si", 0.3333, 0.0, 0.4413], ["Si", 0.1667, 0.1667, 0.4413], ["Si", 0.3333, 0.5, 0.4413], ["Si", 0.5, 0.8333, 0.4413], ["Si", 0.5, 0.3333, 0.4413], ["Si", 0.6667, 0.6667, 0.4413], ["Si", 0.8333, 0.0, 0.4413], ["Si", 0.6667, 0.1667, 0.4413], ["Si", 0.8333, 0.5, 0.4413], ["Si", 0.0, 0.8333, 0.4413], ["Si", 0.0, 0.3333, 0.4413], ["C", 1.0, 0.5, 0.4274], ["C", 0.1667, 0.8333, 0.4274], ["C", 0.0, 0.0, 0.4274], ["C", 0.1667, 0.3333, 0.4274], ["C", 0.3333, 0.6667, 0.4274], ["C", 0.3333, 0.1667, 0.4274], ["C", 0.5, 0.5, 0.4274], ["C", 0.6667, 0.8333, 0.4274], ["C", 0.5, 1.0, 0.4274], ["C", 0.6667, 0.3333, 0.4274], ["C", 0.8333, 0.6667, 0.4274], ["C", 0.8333, 0.1667, 0.4274], ["Si", 1.0, 0.5, 0.3853], ["Si", 0.1667, 0.8333, 0.3853], ["Si", 0.0, 0.0, 0.3853], ["Si", 0.1667, 0.3333, 0.3853], ["Si", 0.3333, 0.6667, 0.3853], ["Si", 0.3333, 0.1667, 0.3853], ["Si", 0.5, 0.5, 0.3853], ["Si", 0.6667, 0.8333, 0.3853], ["Si", 0.5, 1.0, 0.3853], ["Si", 0.6667, 0.3333, 0.3853], ["Si", 0.8333, 0.6667, 0.3853], ["Si", 0.8333, 0.1667, 0.3853], ["C", 0.1667, 0.6667, 0.3713], ["C", 0.3333, 0.0, 0.3713], ["C", 0.1667, 0.1667, 0.3713], ["C", 0.3333, 0.5, 0.3713], ["C", 0.5, 0.8333, 0.3713], ["C", 0.5, 0.3333, 0.3713], ["C", 0.6667, 0.6667, 0.3713], ["C", 0.8333, 0.0, 0.3713], ["C", 0.6667, 0.1667, 0.3713], ["C", 0.8333, 0.5, 0.3713], ["C", 0.0, 0.8333, 0.3713], ["C", 0.0, 0.3333, 0.3713], ["H", 0.1667, 0.6667, 0.3475], ["H", 0.3333, 0.0, 0.3475], ["H", 0.1667, 0.1667, 0.3475], ["H", 0.3333, 0.5, 0.3475], ["H", 0.5, 0.8333, 0.3475], ["H", 0.5, 0.3333, 0.3475], ["H", 0.6667, 0.6667, 0.3475], ["H", 0.8333, 0.0, 0.3475], ["H", 0.6667, 0.1667, 0.3475], ["H", 0.8333, 0.5, 0.3475], ["H", 0.0, 0.8333, 0.3475], ["H", 0.0, 0.3333, 0.3475], ["Si", 0.9998, 0.4997, 0.0], ["Si", 0.1654, 0.8326, 0.9999], ["Si", 0.9974, 0.9981, 0.0003], ["Si", 0.1644, 0.3299, 0.9979], ["Si", 0.3263, 0.6633, 0.0011], ["Si", 0.3329, 0.1669, 0.9995], ["Si", 0.4997, 0.4993, 0.9997], ["Si", 0.6642, 0.8299, 0.0018], ["Si", 0.4977, 0.9953, 0.0012], ["Si", 0.6677, 0.3283, 0.9983], ["Si", 0.8333, 0.6636, 0.9991], ["Si", 0.8267, 0.1577, 0.0003], ["C", 0.1629, 0.6655, 0.0147], ["C", 0.3324, 0.9998, 0.0135], ["C", 0.1662, 0.1664, 0.013], ["C", 0.3292, 0.4966, 0.013], ["C", 0.4963, 0.8285, 0.0145], ["C", 0.5011, 0.3318, 0.0128], ["C", 0.6668, 0.6646, 0.0139], ["C", 0.8312, 0.9964, 0.0151], ["C", 0.6641, 0.1622, 0.0142], ["C", 0.8321, 0.4964, 0.0132], ["C", 0.9994, 0.8323, 0.0135], ["C", 0.9971, 0.3291, 0.0122], ["Si", 0.1655, 0.6665, 0.0563], ["Si", 0.3331, 0.0003, 0.0558], ["Si", 0.1669, 0.1672, 0.0555], ["Si", 0.3321, 0.4989, 0.0555], ["Si", 0.4993, 0.8323, 0.0564], ["Si", 0.5006, 0.333, 0.0553], ["Si", 0.667, 0.6662, 0.0558], ["Si", 0.833, 0.9993, 0.0564], ["Si", 0.6662, 0.1661, 0.056], ["Si", 0.833, 0.4992, 0.0555], ["Si", 0.9998, 0.833, 0.0556], ["Si", 0.9996, 0.3325, 0.0554], ["C", 0.1667, 0.5, 0.0698], ["C", 0.3333, 0.8333, 0.0698], ["C", 0.1667, 1.0, 0.0698], ["C", 0.3333, 0.3333, 0.0698], ["C", 0.5, 0.6667, 0.0698], ["C", 0.5, 0.1667, 0.0698], ["C", 0.6667, 0.5, 0.0698], ["C", 0.8333, 0.8333, 0.0698], ["C", 0.6667, 1.0, 0.0698], ["C", 0.8333, 0.3333, 0.0698], ["C", 0.0, 0.6667, 0.0698], ["C", 0.0, 0.1667, 0.0698], ["Si", 0.1667, 0.5, 0.1119], ["Si", 0.3333, 0.8333, 0.1119], ["Si", 0.1667, 1.0, 0.1119], ["Si", 0.3333, 0.3333, 0.1119], ["Si", 0.5, 0.6667, 0.1119], ["Si", 0.5, 0.1667, 0.1119], ["Si", 0.6667, 0.5, 0.1119], ["Si", 0.8333, 0.8333, 0.1119], ["Si", 0.6667, 1.0, 0.1119], ["Si", 0.8333, 0.3333, 0.1119], ["Si", 0.0, 0.6667, 0.1119], ["Si", 0.0, 0.1667, 0.1119], ["C", 0.1667, 0.6667, 0.126], ["C", 0.3333, 0.0, 0.126], ["C", 0.1667, 0.1667, 0.126], ["C", 0.3333, 0.5, 0.126], ["C", 0.5, 0.8333, 0.126], ["C", 0.5, 0.3333, 0.126], ["C", 0.6667, 0.6667, 0.126], ["C", 0.8333, 0.0, 0.126], ["C", 0.6667, 0.1667, 0.126], ["C", 0.8333, 0.5, 0.126], ["C", 0.0, 0.8333, 0.126], ["C", 0.0, 0.3333, 0.126], ["Si", 0.1667, 0.6667, 0.1679], ["Si", 0.3333, 0.0, 0.1679], ["Si", 0.1667, 0.1667, 0.1679], ["Si", 0.3333, 0.5, 0.1679], ["Si", 0.5, 0.8333, 0.1679], ["Si", 0.5, 0.3333, 0.1679], ["Si", 0.6667, 0.6667, 0.1679], ["Si", 0.8333, 0.0, 0.1679], ["Si", 0.6667, 0.1667, 0.1679], ["Si", 0.8333, 0.5, 0.1679], ["Si", 0.0, 0.8333, 0.1679], ["Si", 0.0, 0.3333, 0.1679], ["C", 1.0, 0.5, 0.1818], ["C", 0.1667, 0.8333, 0.1818], ["C", 0.0, 0.0, 0.1818], ["C", 0.1667, 0.3333, 0.1818], ["C", 0.3333, 0.6667, 0.1818], ["C", 0.3333, 0.1667, 0.1818], ["C", 0.5, 0.5, 0.1818], ["C", 0.6667, 0.8333, 0.1818], ["C", 0.5, 1.0, 0.1818], ["C", 0.6667, 0.3333, 0.1818], ["C", 0.8333, 0.6667, 0.1818], ["C", 0.8333, 0.1667, 0.1818], ["Si", 1.0, 0.5, 0.2239], ["Si", 0.1667, 0.8333, 0.2239], ["Si", 0.0, 0.0, 0.2239], ["Si", 0.1667, 0.3333, 0.2239], ["Si", 0.3333, 0.6667, 0.2239], ["Si", 0.3333, 0.1667, 0.2239], ["Si", 0.5, 0.5, 0.2239], ["Si", 0.6667, 0.8333, 0.2239], ["Si", 0.5, 1.0, 0.2239], ["Si", 0.6667, 0.3333, 0.2239], ["Si", 0.8333, 0.6667, 0.2239], ["Si", 0.8333, 0.1667, 0.2239], ["C", 0.1667, 0.6667, 0.2379], ["C", 0.3333, 0.0, 0.2379], ["C", 0.1667, 0.1667, 0.2379], ["C", 0.3333, 0.5, 0.2379], ["C", 0.5, 0.8333, 0.2379], ["C", 0.5, 0.3333, 0.2379], ["C", 0.6667, 0.6667, 0.2379], ["C", 0.8333, 0.0, 0.2379], ["C", 0.6667, 0.1667, 0.2379], ["C", 0.8333, 0.5, 0.2379], ["C", 0.0, 0.8333, 0.2379], ["C", 0.0, 0.3333, 0.2379], ["H", 0.1667, 0.6667, 0.2617], ["H", 0.3333, 0.0, 0.2617], ["H", 0.1667, 0.1667, 0.2617], ["H", 0.3333, 0.5, 0.2617], ["H", 0.5, 0.8333, 0.2617], ["H", 0.5, 0.3333, 0.2617], ["H", 0.6667, 0.6667, 0.2617], ["H", 0.8333, 0.0, 0.2617], ["H", 0.6667, 0.1667, 0.2617], ["H", 0.8333, 0.5, 0.2617], ["H", 0.0, 0.8333, 0.2617], ["H", 0.0, 0.3333, 0.2617], ["Al", 0.2322, 0.2155, 0.9317], ["O", 0.5052, 0.2864, 0.7525], ["O", 0.0011, 0.9951, 0.6459], ["Al", 0.4291, 0.3851, 0.8724], ["O", 0.2266, 0.0483, 0.8136], ["O", 0.664, 0.5862, 0.7817], ["N", 0.9748, 0.5712, 0.7577], ["O", 0.5022, 0.9974, 0.6465], ["O", 0.8794, 0.1414, 0.8561], ["Ga", 0.1806, 0.6869, 0.6717], ["O", 0.8109, 0.1318, 0.9635], ["O", 0.913, 0.9151, 0.6967], ["Ga", 0.7484, 0.886, 0.715], ["Al", 0.6186, 0.2584, 0.777], ["Ga", 0.4479, 0.9623, 0.8838], ["Al", 0.9539, 0.9599, 0.7733], ["O", 0.2238, 0.049, 0.9143], ["N", 0.8202, 0.6641, 0.648], ["O", 0.4978, 0.1492, 0.8049], ["Al", 0.0439, 0.5692, 0.8823], ["Al", 0.4867, 0.5486, 0.7856], ["Ga", 0.9237, 0.0749, 0.6735], ["Ga", 0.3958, 0.2601, 0.8181], ["N", 0.5011, 0.6898, 0.9154], ["O", 0.9488, 0.2254, 0.7909], ["O", 0.6773, 0.3135, 0.9625], ["Ga", 0.6627, 0.5126, 0.6658], ["O", 0.5328, 0.1099, 0.9132], ["O", 0.1502, 0.8207, 0.647], ["O", 0.8408, 0.66, 0.9638], ["O", 0.5608, 0.3822, 0.8467], ["O", 0.6811, 0.1547, 0.7542], ["O", 0.0065, 0.4964, 0.6455], ["Al", 0.152, 0.3012, 0.7831], ["O", 0.3388, 0.9824, 0.8553], ["O", 0.1859, 0.3639, 0.6445], ["O", 0.5006, 0.8599, 0.7452], ["Ga", 0.7024, 0.1951, 0.9367], ["O", 0.8831, 0.4625, 0.8647], ["Al", 0.6546, 0.9791, 0.7669], ["O", 0.6745, 0.5476, 0.9102], ["N", 0.3443, 0.3539, 0.7908], ["O", 0.5316, 0.1189, 0.7003], ["O", 0.4914, 0.9821, 0.964], ["O", 0.0537, 0.152, 0.91], ["O", 0.3352, 0.5148, 0.6986], ["O", 0.5793, 0.7635, 0.6963], ["Al", 0.8256, 0.967, 0.9452], ["O", 0.7631, 0.4048, 0.7974], ["Ga", 0.1388, 0.7965, 0.7667], ["Al", 0.5093, 0.8361, 0.6662], ["O", 0.4659, 0.5715, 0.7466], ["Al", 0.2103, 0.0408, 0.8522], ["N", 0.2683, 0.9752, 0.7463], ["Ga", 0.3475, 0.0104, 0.9393], ["O", 0.3598, 0.8013, 0.697], ["O", 0.1483, 0.5363, 0.9132], ["O", 0.8685, 0.6608, 0.824], ["Ga", 0.9696, 0.8079, 0.6708], ["O", 0.1558, 0.3232, 0.9594], ["O", 0.6209, 0.4791, 0.7037], ["N", 0.3428, 0.6774, 0.6474], ["Ga", 0.5833, 0.8202, 0.8309], ["Ga", 0.6553, 0.8234, 0.89], ["O", 0.4955, 0.5025, 0.9645], ["O", 0.4121, 0.5299, 0.8625], ["Al", 0.1581, 0.6871, 0.9383], ["O", 0.9852, 0.006, 0.9644], ["Ga", 0.476, 0.8042, 0.9437], ["Al", 0.8376, 0.6092, 0.7834], ["Ga", 0.3622, 0.6451, 0.8816], ["Al", 0.1876, 0.357, 0.7161], ["Al", 0.9022, 0.1602, 0.8931], ["N", 0.2561, 0.7965, 0.7986], ["O", 0.3124, 0.6733, 0.9645], ["O", 0.3784, 0.3608, 0.9121], ["O", 0.1459, 0.463, 0.8042], ["O", 0.1779, 0.8347, 0.9631], ["O", 0.0253, 0.51, 0.9632], ["Ga", 0.7578, 0.4643, 0.8383], ["Al", 0.8864, 0.8243, 0.8369], ["O", 0.8715, 0.1926, 0.6472], ["O", 0.3555, 0.1592, 0.6469], ["O", 0.4934, 0.5011, 0.6451], ["O", 0.6619, 0.8421, 0.9649], ["O", 0.1123, 0.1227, 0.7654], ["Ga", 0.0051, 0.4273, 0.7759], ["Al", 0.2906, 0.1594, 0.7523], ["O", 0.2044, 0.6352, 0.8598], ["O", 0.9627, 0.8008, 0.7716], ["O", 0.3035, 0.2829, 0.7234], ["O", 0.7256, 0.7976, 0.8538], ["Al", 0.4892, 0.4224, 0.7306], ["O", 0.8906, 0.2897, 0.9168], ["Al", 0.8612, 0.1001, 0.8192], ["O", 0.3232, 0.1599, 0.9623], ["Al", 0.8419, 0.6594, 0.9254], ["O", 0.4544, 0.6737, 0.8073], ["O", 0.7881, 0.9332, 0.7549], ["O", 0.2902, 0.2242, 0.8574], ["Al", 0.345, 0.9763, 0.8132], ["O", 0.3277, 0.8381, 0.9183], ["O", 0.8404, 0.3566, 0.7017], ["Al", 0.5005, 0.153, 0.6632], ["Ga", 0.2571, 0.6447, 0.8174], ["Ga", 0.3988, 0.9495, 0.7251], ["O", 0.7572, 0.0547, 0.6998], ["O", 0.1036, 0.5196, 0.697], ["Al", 0.0517, 0.3915, 0.9387], ["O", 0.9129, 0.9645, 0.8118], ["O", 0.0409, 0.2503, 0.6923], ["O", 0.1282, 0.3861, 0.7501], ["O", 0.6735, 0.9867, 0.8063], ["Al", 0.4345, 0.684, 0.7217], ["Al", 0.5204, 0.5296, 0.927], ["Al", 0.9681, 0.542, 0.7164], ["O", 0.0258, 0.7064, 0.6965], ["Al", 0.7122, 0.1823, 0.714], ["O", 0.0319, 0.9174, 0.8637], ["Al", 0.9792, 0.3621, 0.6733], ["Al", 0.3406, 0.5101, 0.6602], ["N", 0.5124, 0.8473, 0.867], ["Ga", 0.034, 0.9629, 0.9033], ["O", 0.6457, 0.3255, 0.6475], ["O", 0.0111, 0.6735, 0.9123], ["O", 0.8578, 0.8378, 0.9186], ["O", 0.6621, 0.8643, 0.6445], ["O", 0.756, 0.0042, 0.9115]]}, "definitions": "The barrier for holes is the channel's valence edge less the insulator's, and that for electrons is the insulator's conduction edge less the channel's. By our own rule, the glass's valence edge passes over one filled level for every 20 anions, which in oxides usually puts it 0.2 to 0.7 eV under the highest, and with nitrogen can put it further. Its conduction edge passes over up to as many empty levels that are spread over fewer than ten atoms.", "run_times": ["r²SCAN and HSE06 on the channel's crystal (8 atoms): 8 s on 16 vCPUs (Intel Xeon).", "melt, quench and vibrations of the glass with PET-MAD, 6 runs (126 atoms): 2,597 to 2,928 s each on 4 vCPUs (AMD EPYC).", "r²SCAN relaxation of the glass in the DFT code, 6 runs (126 atoms): 178 to 878 s each on 16 vCPUs (AMD EPYC, Intel Xeon).", "levels of the glass in the DFT code, once with HSE06 and twice with dielectric-dependent PBE0, 6 runs (126 atoms): 267 to 640 s each on 16 vCPUs (AMD EPYC, Intel Xeon).", "melt and quench of the insulator on the channel with PET-MAD, 10 runs (296 atoms): 1,294 to 2,196 s each on 16 vCPUs (AMD EPYC).", "r²SCAN relaxation of the stack in the DFT code, 10 runs (392 atoms): 162 to 432 s each on 16 vCPUs (AMD EPYC, Intel Xeon)."]}